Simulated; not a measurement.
{"formula": "Tb3CuSiS7", "space_group": "P6_3", "property": "infrared spectrum", "method": {"name": "r²SCAN, from the harmonic vibrations at Γ and the Born charges", "program": "our DFT code", "known_error": "In our tests of r²SCAN on 200 measured infrared and Raman lines of 41 crystals, half of the frequencies were within 1.6% and nine in ten within 7%, soft ones worst, but no intensity was compared with a measurement; none of those tests used our PAW files with 4f in the core."}, "notes": ["By symmetry, the optical modes are 12E2, seen in Raman spectra alone; 11A + 11E1, seen in both Raman and infrared spectra; and 12B, seen in neither.", "Only a few kinds of bond are examined in naming a mode's motion, so it may also stretch others.", "The lines are at their harmonic, transverse frequencies. Stability away from Γ wasn't calculated. Intensities are areas, averaged over directions and for a mole of the formula as it's written. A relative one has the largest as 100, and is null where symmetry forbids the line. Brackets give the direction of the field that is absorbed. Only the main shares of the kinetic energy are given.", "The remaining notes are on the crystal's structure and ground state.", "Tb is calculated as trivalent, with its 4f electrons held in the core, so their moment and levels are left out. Its PAW file is pslibrary's, regenerated with an added f projector that was set by agreement with VASP.", "r²SCAN puts Cu's and Ag's filled d levels too high, so such a compound's gap is typically 0.6 to 1.1 eV too narrow, and can close."], "structure": {"cell": {"a": 9.91, "c": 5.696}, "sites": [["Tb", "6c", 0.128, 0.3572, 0], ["Cu", "2a", 0, 0, 0.4608], ["Si", "2b", "1/3", "2/3", 0.589], ["S", "2b", "1/3", "2/3", 0.2205], ["S", "6c", 0.0928, 0.256, 0.4751], ["S", "6c", 0.1076, 0.5842, 0.7367]], "relaxed_in": "r²SCAN", "starting_structure": "a calculated one from the Materials Project"}, "values": {"infrared_active_lines": 22, "strongest_line_cm-1": 259, "its_intensity_km_per_mol": 1302, "total_intensity_km_per_mol": 4997, "highest_polar_longitudinal_frequency_cm-1": 574, "lines": [{"frequency_cm-1": 50, "symmetry": "A (∥ c)", "relative_intensity": 1, "raman_active": true, "kinetic_energy": "Tb 80%"}, {"frequency_cm-1": 72, "symmetry": "A (∥ c)", "relative_intensity": 3, "raman_active": true, "kinetic_energy": "Cu 76%, Tb 18%"}, {"frequency_cm-1": 77, "symmetry": "E1 (⊥ c)", "relative_intensity": 0, "raman_active": true, "kinetic_energy": "Tb 94%"}, {"frequency_cm-1": 79, "symmetry": "E2", "relative_intensity": null, "raman_active": true, "kinetic_energy": "Tb 94%"}, {"frequency_cm-1": 86, "symmetry": "E2", "relative_intensity": null, "raman_active": true, "kinetic_energy": "Tb 87%"}, {"frequency_cm-1": 87, "symmetry": "B", "relative_intensity": null, "raman_active": false, "kinetic_energy": "Tb 89%"}, {"frequency_cm-1": 89, "symmetry": "B", "relative_intensity": null, "raman_active": false, "kinetic_energy": "Tb 93%"}, {"frequency_cm-1": 101, "symmetry": "B", "relative_intensity": null, "raman_active": false, "kinetic_energy": "Cu 98%"}, {"frequency_cm-1": 105, "symmetry": "E1 (⊥ c)", "relative_intensity": 2, "raman_active": true, "kinetic_energy": "Tb 81%"}, {"frequency_cm-1": 107, "symmetry": "E2", "relative_intensity": null, "raman_active": true, "kinetic_energy": "Tb 92%"}, {"frequency_cm-1": 119, "symmetry": "E2", "relative_intensity": null, "raman_active": true, "kinetic_energy": "Cu 59%, S 32%"}, {"frequency_cm-1": 127, "symmetry": "B", "relative_intensity": null, "raman_active": false, "kinetic_energy": "Tb 95%"}, {"frequency_cm-1": 131, "symmetry": "E1 (⊥ c)", "relative_intensity": 10, "raman_active": true, "kinetic_energy": "Cu 50%, S 27%, Tb 23%"}, {"frequency_cm-1": 138, "symmetry": "E1 (⊥ c)", "relative_intensity": 43, "raman_active": true, "kinetic_energy": "S 57%, Tb 24%, Si 19%"}, {"frequency_cm-1": 141, "symmetry": "A (∥ c)", "relative_intensity": 9, "raman_active": true, "kinetic_energy": "Tb 59%, S 34%"}, {"frequency_cm-1": 153, "symmetry": "A (∥ c)", "relative_intensity": 0, "raman_active": true, "kinetic_energy": "S 47%, Tb 44%"}, {"frequency_cm-1": 156, "symmetry": "E2", "relative_intensity": null, "raman_active": true, "kinetic_energy": "S 60%, Si 25%"}, {"frequency_cm-1": 173, "symmetry": "A (∥ c)", "relative_intensity": 55, "raman_active": true, "kinetic_energy": "S 66%, Tb 25%"}, {"frequency_cm-1": 176, "symmetry": "E1 (⊥ c)", "relative_intensity": 8, "raman_active": true, "kinetic_energy": "S 91%"}, {"frequency_cm-1": 176, "symmetry": "B", "relative_intensity": null, "raman_active": false, "kinetic_energy": "S 71%"}, {"frequency_cm-1": 186, "symmetry": "E2", "relative_intensity": null, "raman_active": true, "kinetic_energy": "S 94%"}, {"frequency_cm-1": 200, "symmetry": "E1 (⊥ c)", "relative_intensity": 2, "raman_active": true, "kinetic_energy": "S 94%"}, {"frequency_cm-1": 213, "symmetry": "B", "relative_intensity": null, "raman_active": false, "kinetic_energy": "S 92%"}, {"frequency_cm-1": 221, "symmetry": "A (∥ c)", "relative_intensity": 1, "raman_active": true, "kinetic_energy": "S 88%"}, {"frequency_cm-1": 223, "symmetry": "E2", "relative_intensity": null, "raman_active": true, "kinetic_energy": "S 97%"}, {"frequency_cm-1": 230, "symmetry": "E2", "relative_intensity": null, "raman_active": true, "kinetic_energy": "S 95%"}, {"frequency_cm-1": 232, "symmetry": "E1 (⊥ c)", "relative_intensity": 13, "raman_active": true, "kinetic_energy": "S 94%"}, {"frequency_cm-1": 244, "symmetry": "A (∥ c)", "relative_intensity": 1, "raman_active": true, "kinetic_energy": "S 95%"}, {"frequency_cm-1": 252, "symmetry": "B", "relative_intensity": null, "raman_active": false, "kinetic_energy": "S 99%"}, {"frequency_cm-1": 259, "symmetry": "E1 (⊥ c)", "relative_intensity": 100, "raman_active": true, "kinetic_energy": "S 84%"}, {"frequency_cm-1": 266, "symmetry": "E2", "relative_intensity": null, "raman_active": true, "kinetic_energy": "S 93%"}, {"frequency_cm-1": 269, "symmetry": "B", "relative_intensity": null, "raman_active": false, "kinetic_energy": "S 96%"}, {"frequency_cm-1": 294, "symmetry": "A (∥ c)", "relative_intensity": 9, "raman_active": true, "kinetic_energy": "S 85%, Si 15%"}, {"frequency_cm-1": 295, "symmetry": "E2", "relative_intensity": null, "raman_active": true, "kinetic_energy": "S 90%"}, {"frequency_cm-1": 306, "symmetry": "E1 (⊥ c)", "relative_intensity": 2, "raman_active": true, "kinetic_energy": "S 96%"}, {"frequency_cm-1": 306, "symmetry": "B", "relative_intensity": null, "raman_active": false, "kinetic_energy": "S 91%"}, {"frequency_cm-1": 312, "symmetry": "B", "relative_intensity": null, "raman_active": false, "kinetic_energy": "S 96%"}, {"frequency_cm-1": 325, "symmetry": "A (∥ c)", "relative_intensity": 3, "raman_active": true, "kinetic_energy": "S 98%", "motion": "stretches Cu–S"}, {"frequency_cm-1": 333, "symmetry": "E2", "relative_intensity": null, "raman_active": true, "kinetic_energy": "S 79%, Cu 20%", "motion": "stretches Cu–S"}, {"frequency_cm-1": 337, "symmetry": "E1 (⊥ c)", "relative_intensity": 0, "raman_active": true, "kinetic_energy": "S 78%, Cu 21%", "motion": "stretches Cu–S"}, {"frequency_cm-1": 400, "symmetry": "B", "relative_intensity": null, "raman_active": false, "kinetic_energy": "S 99%"}, {"frequency_cm-1": 401, "symmetry": "A (∥ c)", "relative_intensity": 0, "raman_active": true, "kinetic_energy": "S 100%"}, {"frequency_cm-1": 503, "symmetry": "E1 (⊥ c)", "relative_intensity": 74, "raman_active": true, "kinetic_energy": "Si 61%, S 39%", "motion": "stretches Si–S"}, {"frequency_cm-1": 521, "symmetry": "E2", "relative_intensity": null, "raman_active": true, "kinetic_energy": "Si 60%, S 39%", "motion": "stretches Si–S"}, {"frequency_cm-1": 555, "symmetry": "A (∥ c)", "relative_intensity": 45, "raman_active": true, "kinetic_energy": "Si 60%, S 40%", "motion": "stretches Si–S"}, {"frequency_cm-1": 561, "symmetry": "B", "relative_intensity": null, "raman_active": false, "kinetic_energy": "Si 62%, S 38%", "motion": "stretches Si–S"}]}, "ground_state": {"method": "r²SCAN", "program": "our DFT code", "energy_above_hull_meV_per_atom": 0, "magnetic_order_without_4f_moments": "none"}, "notes_on_the_results": {"notes": ["The Born charges, as means over directions and each element's atoms, are 4.00 for Tb, 0.26 for Cu, 2.94 for Si and −2.17 for S. A line's dipole needn't follow from the mean Born charges, since their principal values run from 3.19 to 4.97 for Tb and from −2.76 to −1.47 for S."]}, "run_times": {"this_property": ["Our DFT code, r²SCAN DFPT Γ-point phonons, permittivity and Born charges with their ground state (24 atoms, 45 k-points, 288-point k-mesh for the field's response in a reduced basis): 22 min on 16 vCPUs (AMD EPYC)."]}}